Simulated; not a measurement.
{"formula": "RaPb5S6", "space_group": "C2/m", "property": "relaxed structure and formation energy", "method": {"name": "r²SCAN+rVV10", "program": "dft", "known_error": "On compounds with a large volume per atom in our tests, it missed measured formation enthalpies by 0.06 eV per atom and volumes by 1.7% on average."}, "notes": ["A learned potential took the relaxation's first steps, and DFT finished it. No distortion of lower symmetry was looked for, except any that an order of spins or orbitals brings, so the crystal may be unstable against one.", "The values with spin–orbit coupling rest on a further run, with no atom moved. All the others leave it out. In our tests on four compounds of Pb, formation energies lay 0.12 eV per atom below measured enthalpies on average without the coupling, and 0.03 below with it.", "The hull is built from a list of measured and predicted phases of these elements, in the same method. Most of those were relaxed by a learned potential and then loosely by DFT, which in a few left the potential's cell as it was.", "Without spin–orbit coupling, which lowers free atoms of Tl, Pb, Bi and Po, the cohesive energy is too high.", "A label such as Pb1 counts that element's sites, in the structure's order.", "The formation energy is relative to bcc Ra, fcc Pb and orthorhombic S₈.", "Our list of phases has no other structure of this formula, so none was compared.", "Nearly all the compounds of Ra from which the hull is built are copies of like elements' compounds, so a missing competing phase is likelier than usual.", "Radium has no stable isotope, so this crystal is radioactive.", "Without spin–orbit coupling, the gap in r²SCAN+rVV10 of a compound of Pb, Bi or Po can be far wider than the real one, as it is in PbTe and Bi₂Te₃.", "With spin–orbit coupling a gap in r²SCAN+rVV10 is usually too narrow, so it needn't be nearer the real one than the gap without."], "structure": {"cell": {"a": 7.478, "b": 12.787, "c": 7.388, "beta": 109.19}, "sites": [["Ra", "2a", 0, 0, 0], ["Pb", "2d", 0, 0.5, 0.5], ["Pb", "4g", 0, 0.3372, 0], ["Pb", "4h", 0, 0.1703, 0.5], ["S", "4i", 0.2711, 0, 0.7538], ["S", "8j", 0.2369, 0.3262, 0.7387]], "relaxed_in": "r²SCAN+rVV10", "before_relaxation": {"source": "a guess, made by putting other elements into another crystal's structure, with its cell estimated from like compounds, by learned potentials and a fit to DFT's volumes", "space_group": "C2/m", "cell": {"a": 7.491, "b": 12.916, "c": 7.45, "beta": 109.37}, "sites": [["Ra", "2a", 0, 0, 0], ["Pb", "2d", 0, 0.5, 0.5], ["Pb", "4g", 0, 0.3369, 0], ["Pb", "4h", 0, 0.1706, 0.5], ["S", "4i", 0.2795, 0, 0.7591], ["S", "8j", 0.2322, 0.3251, 0.7322]]}}, "values": {"formation_energy_eV_per_atom": -0.928, "energy_above_hull_meV_per_atom": 13, "cohesive_energy_eV_per_atom": 3.9, "band_gap_eV": 1.34, "gap_is_direct": true, "least_direct_gap_eV": 1.34, "density_g_per_cm3": 7.24, "volume_Å3_per_atom": 27.8, "magnetic_order": "none", "formation_energy_with_spin_orbit_eV_per_atom": -0.827, "band_gap_with_spin_orbit_eV": 0.87, "least_direct_gap_with_spin_orbit_eV": 0.87, "dimensions_of_bonding": 3, "is_polar": false, "nearest_neighbours_Å": {"Pb–S": 2.86, "Ra–S": 3.14}, "neighbours": {"Ra": "6 S (2 at 3.14 and 4 at 3.17 Å) [RaS₆ octahedron]", "Pb1": "6 S (2 at 2.93 and 4 at 3.02 Å) [PbS₆ octahedron, angles 85 to 95°]", "Pb2": "6 S (2 at 2.92, 2 at 3.02 and 2 at 3.08 Å) [PbS₆ octahedron, angles 87 to 95°]", "Pb3": "6 S (2 at 2.86, 2 at 3.04 and 2 at 3.14 Å) [PbS₆ octahedron, angles 87 to 94°]", "S1": "5 Pb (2 at 2.92, 1 at 2.93 and 2 at 3.14 Å) and 1 Ra at 3.14 Å", "S2": "5 Pb at 2.86 to 3.08 Å and 1 Ra at 3.17 Å"}, "lowest_mixture_of_other_formulas": [{"formula": "PbS", "space_group": "Fm-3m", "share_of_atoms": 0.833, "formation_energy_eV_per_atom": -0.671, "structure_is_from": "the Materials Project"}, {"formula": "RaS", "space_group": "Fm-3m", "share_of_atoms": 0.167, "formation_energy_eV_per_atom": -2.289, "structure_is_by_analogy": true}], "energy_above_that_mixture_meV_per_atom": 13}, "notes_on_the_results": {"notes": ["Through its 6 S, Ra shares edges with 12 Pb, and corners with 6 Pb. Through their 6 S, Pb1 and Pb3 each share edges with 2 Ra and 10 Pb, and corners with 2 Ra and 4 Pb (Pb–S–Pb 175 to 176°). Through its 6 S, Pb2 shares edges with 3 Ra and 9 Pb, and corners with 6 Pb (Pb–S–Pb 175 to 176°).", "The relaxed crystal is itself among the listed phases, one built by analogy with a form of BaPb₅S₆.", "No moments survive from a start with parallel spins.", "The band gap is direct, at the zone-boundary point k = (0, 1, 0). Here k is in the reciprocal axes of the conventional cell."]}, "run_times": {"relaxation_and_ground_state": ["The learned potential PET-MAD, first guess at the structure, which DFT may not use (12 atoms): 17 s on 4 vCPUs (AMD EPYC).", "r²SCAN+rVV10 single point, 2 runs (12 atoms, 3×3×3 k-mesh): 30 s and 1.8 min (spin-polarised) on 4 vCPUs (Intel Xeon).", "r²SCAN+rVV10 relaxation, 2 runs (12 atoms): 40 s (5×5×5 k-mesh, 2 steps) and 57 s (3×3×3 k-mesh, 8 steps) on 16 vCPUs (Intel Xeon).", "r²SCAN+rVV10 single point with band energies, 2 runs (12 atoms, 3×3×3 k-mesh): 11 s (bands at 32 k-points) and 22 s (bands at 76 k-points) on 16 vCPUs (Intel Xeon).", "r²SCAN+rVV10 single point with band energies (12 atoms, 3×3×3 k-mesh, bands at 17 k-points): 42 s on 4 vCPUs (Intel Xeon).", "r²SCAN+rVV10+SOC single point with band energies, 2 runs (12 atoms, 3×3×3 k-mesh): 48 s (bands at 11 k-points) and 10 min (with a search for the band edges over many further k-points) on 16 vCPUs (Intel Xeon).", "Together these used 3.8 vCPU-hours."]}}